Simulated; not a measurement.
{"material": "Hf0.5Zr0.5O2, as a (101) film at -3% biaxial strain", "series": ["Hf0.5Zr0.5O2, in a cell of 32 formula units, as a film at -3% strain: the film's plane changes", "Hf0.5Zr0.5O2, in a cell of 32 formula units, as a (101) film: the strain changes", "Fluorite oxides, in a cell of 32 formula units, as a (101) film at -3% strain: the host changes"], "method": "Plane-wave PAW DFT in our DFT code, with static nuclei, in a neutral periodic cell of 32 formula units, Hf16Zr16O64. Structures were searched with the learned potential PET-MAD, which also proposed the steps, and relaxed on r²SCAN+rVV10's forces at the k-point (¼, ¼, ¼). Values in r²SCAN, PBEsol and LDA are each relaxed again in that functional, on its own lattice, and HSE06's are single points on the r²SCAN+rVV10 structures. Energies, gaps and charges are taken on four k-points that include Γ, after a search for lower electronic states, which also tries spin in the main method, and in the others if the gap is narrow. A gap is between the last filled and the first empty level there, a defect's included. The smooth cutoff is centred at 570 eV, or 510 eV in HSE06. The film is a bulk cell with no surfaces, whose plane is held at this strain from the same composition's stress-free polar phase (positive is tensile). It can stretch and shear out of that plane. The polar phase's long axis is a, its polar and spacer layers alternate along b, and its polar axis is c. Space groups are those of the pure oxides. The starting state was tested for a plateau by relaxing its atoms further, towards 0.001 eV/Å, and then its cell if they moved, and any fall of over 0.5 meV per formula unit was kept. The reversed states and any minimum on a route weren't tested so. The cations are in one fixed quasi-random arrangement. Coordinations are Hoppe's effective ones, with their weighted bond lengths. Uniform reversal is a climbing elastic band on which the rows of anions along c are held in step, as is the ions' net shift along a and b. The atoms are otherwise free. A barrier is its top over the starting state. That top wasn't tested for a second unstable direction, so a lower way may lie beside it. The polarisation is half the charge that a reversal moves along c, by Berry phases. Those phases, and the images' and the reversed state's energies, are at (¼, ¼, ¼). The steepest slope is the field along c at which the band's own path would run downhill throughout. Nothing is relaxed in a field, so it only estimates the intrinsic coercive field. Real films switch by nuclei and moving walls, at lower fields. The free path holds no atoms, and its barrier depends on the cell's size. It was searched with PET-MAD, on which its way between the saddles rests. The other methods have only the saddle that is highest in the main one.", "known_errors": ["The checks against measurements give mean differences, for r²SCAN+rVV10 unless another method is named. Our marks were set beforehand. A value's is in brackets, and changes between compositions or stresses have to be within 50% of their size, with 80% going the right way.", "The polarisation by the tetragonal route, against spontaneous ones inferred from Y-doped HfO2 films: 12% off on 3 values (mark 20%). This met our marks.", "That polarisation, against √3 times the remanent one of (111) HfO2 films with Ce, Y or Zr: 2.1 times as large on 5 values (mark 20%); the changes are 46% off; 2 of 2 go the right way. This missed our marks. A remanent value counts only the part of a film that is polar and switches.", "The steepest slope of a uniform reversal's energy against its polarisation, on the route where it's least, against the coercive fields along c of (111) HfO2 films with Ce, Y or Zr: 7.7 times as large on 5 values (mark 50%). This missed our marks. Films switch by nuclei and moving walls.", "Barriers have no measured values. Other dopants weren't checked, nor the effects of vacancies or strain.", "VASP's r²SCAN+rVV10 differs by 4% on 22 barriers (of 74 meV per formula unit on average).", "In undoped crystals, on 24 barriers (of 106 meV per formula unit on average), the differences from the RPA are 5% for r²SCAN+rVV10, 7% for r²SCAN, 5% for PBEsol, 9% for LDA and 12% for HSE06.", "The free path is searched twice, the second time harder, and the lower sound one is kept. ", "Our DFT code warns that the Berry phases' mesh is coarse, but 2×2×4 k-points changed 15 polarisations by 0.3% at most.", "Another quasi-random arrangement of the dopants changed 48 uniform barriers by 11% on average, and 37 meV per formula unit at most."], "doubts": ["Some of these results are doubtful; see the notes after them."], "starting_state": {"r²SCAN+rVV10": {"a_b_c_A": [5.251, 4.889, 5.054], "angles_deg": [90.0, 86.7, 90.0], "volume_per_cation_site_A3": 32.38, "by_element": {"Hf": {"coordination": 6.7, "bond_A": 2.11, "bader_charge_e": 2.72}, "Zr": {"coordination": 6.8, "bond_A": 2.123, "bader_charge_e": 2.68}, "O": {"coordination": 3.4, "bond_A": 2.115, "bader_charge_e": -1.35}}, "mean_anion_shifts_from_fluorite_A": {"tetragonal_along_a": 0.357, "polar_along_c": 0.308, "antipolar_along_c": 0.313}, "mean_stress_in_the_plane_GPa": -13.2}, "gap_eV": {"r²SCAN+rVV10": 4.64, "HSE06": 5.77}}, "uniform_reversal": {"by the tetragonal structure": {"motion": "The threefold oxygens go back through their fluorite sites, and the same layers end polar.", "barrier_meV_per_formula_unit": {"r²SCAN+rVV10": 47.8, "HSE06": 40.1}, "polarisation_uC_per_cm2": {"r²SCAN+rVV10": 60.2, "r²SCAN": 58.0, "PBEsol": 60.6, "LDA": 63.0}, "reversed_state's_energy_meV_per_formula_unit": {"r²SCAN+rVV10": 0.0, "r²SCAN": 0.0, "PBEsol": -0.1, "LDA": -0.1}, "no_field": "In r²SCAN+rVV10, r²SCAN, PBEsol and LDA the band takes another way, or is too irregular for one.", "r²SCAN+rVV10": {"tetragonal_minimum": "yes", "note": "A structure on the way lies below both polar states, so they're only metastable against it.", "polarisation_normal_to_the_film_uC_per_cm2": 44.6, "anions'_mean_travel_against_the_cations_A": 0.615, "effective_charge_of_an_anion_over_that_travel_e": -1.98, "images": {"charge_switched_uC_per_cm2": [0.0, 11.2, 23.5, 35.7, 47.8, 60.8, 61.9, 61.9, 61.7, 60.4, 58.9, 58.7, 59.0, 59.3, 71.4, 83.5, 96.0, 108.9, 120.5], "energy_meV_per_formula_unit": [0.0, 11.6, 30.1, 30.1, 10.8, -4.7, 7.6, 35.0, 47.7, 47.0, 47.6, 34.6, 7.3, -4.8, 8.2, 28.4, 31.0, 12.6, 0.0], "largest_force_left_eV_per_A": 0.03}}, "top": {"r²SCAN+rVV10": {"a_b_c_A": [5.247, 4.889, 5.114], "angles_deg": [89.9, 86.1, 89.9], "volume_per_cation_site_A3": 32.72, "by_element": {"Hf": {"coordination": 6.3, "bond_A": 2.11, "bader_charge_e": 2.73}, "Zr": {"coordination": 6.4, "bond_A": 2.124, "bader_charge_e": 2.69}, "O": {"coordination": 3.2, "bond_A": 2.117, "bader_charge_e": -1.35}}, "mean_anion_shifts_from_fluorite_A": {"tetragonal_along_a": 0.284, "polar_along_c": -0.006, "antipolar_along_c": 0.043}, "mean_stress_in_the_plane_GPa": -10.2}, "gap_eV": {"r²SCAN+rVV10": 4.85, "HSE06": 5.99}}}, "with the layers changing roles": {"motion": "The spacer layers turn polar as the polar ones turn into spacers. Halfway is the Pbcn structure, or the tetragonal one where the antipolar shift vanishes.", "barrier_meV_per_formula_unit": {"r²SCAN+rVV10": 32.7, "HSE06": 9.8}, "HSE06_along_the_band": {"about": "The r²SCAN+rVV10 top is image 2, where the start is 0. HSE06 was run on each inner image whose r²SCAN+rVV10 energy over the start is positive and exceeds 80% of HSE06's at that top, and its highest counts as its top. Its own path wasn't relaxed.", "energy_by_image_meV_per_formula_unit": {"1": 3.5, "2": 9.8, "3": -3.2, "4": -24.4, "8": -25.0, "10": 7.1, "11": 1.7}}, "polarisation_uC_per_cm2": {"r²SCAN+rVV10": 60.1, "r²SCAN": 57.9, "PBEsol": 60.6, "LDA": 63.0}, "steepest_slope_as_a_field_there_and_back_MV_per_cm": {"r²SCAN+rVV10": [18.7, 9.1], "r²SCAN": [18.1, 9.9], "PBEsol": [16.7, 13.2]}, "reversed_state's_energy_meV_per_formula_unit": {"r²SCAN+rVV10": -1.5, "r²SCAN": -1.5, "PBEsol": -1.4, "LDA": -1.5}, "no_field": "In LDA the band takes another way, or is too irregular for one.", "antipolar_shift_near_halfway_A": {"r²SCAN+rVV10": 0.26, "r²SCAN": 0.27, "PBEsol": 0.25, "LDA": 0.24}, "r²SCAN+rVV10": {"note": "A structure on the way lies below both polar states, so they're only metastable against it.", "polarisation_normal_to_the_film_uC_per_cm2": 44.5, "anions'_mean_travel_against_the_cations_A": 0.614, "effective_charge_of_an_anion_over_that_travel_e": -1.98, "images": {"charge_switched_uC_per_cm2": [0.0, 12.6, 29.3, 38.1, 47.6, 55.1, 60.5, 65.1, 72.2, 91.1, 100.4, 110.9, 120.2], "energy_meV_per_formula_unit": [0.0, 13.9, 32.7, 26.4, 10.0, -1.8, -4.8, -0.7, 9.2, -3.3, 22.1, 9.3, -1.5], "largest_force_left_eV_per_A": 0.07}}, "top": {"r²SCAN+rVV10": {"a_b_c_A": [5.368, 4.889, 5.142], "angles_deg": [90.0, 84.6, 90.0], "volume_per_cation_site_A3": 33.59, "by_element": {"Hf": {"coordination": 6.1, "bond_A": 2.088, "bader_charge_e": 2.72}, "Zr": {"coordination": 6.4, "bond_A": 2.112, "bader_charge_e": 2.69}, "O": {"coordination": 3.1, "bond_A": 2.102, "bader_charge_e": -1.35}}, "mean_anion_shifts_from_fluorite_A": {"tetragonal_along_a": 0.384, "polar_along_c": 0.164, "antipolar_along_c": 0.238}, "mean_stress_in_the_plane_GPa": -9.3}, "gap_eV": {"r²SCAN+rVV10": 4.74, "HSE06": 5.89}}}, "across the cation planes": {"motion": "The threefold oxygens go on through a plane of cations, by the Pbcm structure. That moves charge the opposite way to the other two routes.", "barrier_meV_per_formula_unit": {"r²SCAN+rVV10": 110.6, "r²SCAN": 125.1, "PBEsol": 115.9, "LDA": 106.7, "HSE06": 142.0}, "polarisation_uC_per_cm2": {"r²SCAN+rVV10": 64.9, "r²SCAN": 66.5, "PBEsol": 64.8, "LDA": 64.3}, "steepest_slope_as_a_field_there_and_back_MV_per_cm": {"r²SCAN+rVV10": [12.6, 12.7], "r²SCAN": [13.7, 13.8], "PBEsol": [13.2, 13.4], "LDA": [15.1, 15.1]}, "reversed_state's_energy_meV_per_formula_unit": {"r²SCAN+rVV10": -1.5, "r²SCAN": -1.5, "PBEsol": -1.4, "LDA": -1.5}, "r²SCAN+rVV10": {"polarisation_normal_to_the_film_uC_per_cm2": 48.1, "anions'_mean_travel_against_the_cations_A": 0.65, "effective_charge_of_an_anion_over_that_travel_e": -2.02, "images": {"charge_switched_uC_per_cm2": [0.0, 8.2, 18.7, 32.3, 48.0, 64.6, 82.1, 98.1, 111.4, 121.7, 129.8], "energy_meV_per_formula_unit": [0.0, 6.9, 28.9, 63.3, 96.8, 110.6, 95.2, 60.0, 26.1, 4.9, -1.5], "largest_force_left_eV_per_A": 0.03}}, "top": {"r²SCAN+rVV10": {"a_b_c_A": [5.28, 4.889, 4.934], "angles_deg": [90.0, 87.6, 90.0], "volume_per_cation_site_A3": 31.81, "by_element": {"Hf": {"coordination": 6.1, "bond_A": 2.097, "bader_charge_e": 2.71}, "Zr": {"coordination": 6.1, "bond_A": 2.111, "bader_charge_e": 2.67}, "O": {"coordination": 3.0, "bond_A": 2.091, "bader_charge_e": -1.35}}, "mean_anion_shifts_from_fluorite_A": {"tetragonal_along_a": 0.376, "polar_along_c": 0.616, "antipolar_along_c": 0.616}, "mean_stress_in_the_plane_GPa": -9.8}, "gap_eV": {"r²SCAN+rVV10": 4.69, "HSE06": 5.74}}}}, "easiest_uniform_route": {"r²SCAN+rVV10": "with the layers changing roles", "HSE06": "with the layers changing roles"}, "lowest_free_path_found": {"search": "PET-MAD relaxed 14 paths, towards 3 reversed states. The one that was kept, by its r²SCAN+rVV10 top, began as the route with the layers changing roles, taken as a moving front. It has 2 high summits in PET-MAD, of which r²SCAN+rVV10 refined 1.", "barrier_meV_per_formula_unit": {"r²SCAN+rVV10": 22.7, "r²SCAN": 14.9, "PBEsol": 20.4, "LDA": 28.1, "HSE06": 8.8}, "note": "Its rows of oxygen are in step at its top, as at a saddle of uniform reversal, though a single atom can lead the motion there. That top is lower than the bands above found.", "PET-MAD": {"deepest_well_on_the_way_under_both_polar_states_meV_per_formula_unit": 32}, "r²SCAN+rVV10": {"barrier_eV_per_cell": 0.73, "rows_of_oxygen_at_the_top": {"under a fifth of the way": 9, "on their way": 7, "over four fifths of the way": 0}}, "top": {"r²SCAN+rVV10": {"a_b_c_A": [5.321, 4.889, 5.114], "angles_deg": [89.9, 85.4, 90.0], "volume_per_cation_site_A3": 33.15, "by_element": {"Hf": {"coordination": 6.4, "bond_A": 2.097, "bader_charge_e": 2.72}, "Zr": {"coordination": 6.5, "bond_A": 2.119, "bader_charge_e": 2.69}, "O": {"coordination": 3.3, "bond_A": 2.109, "bader_charge_e": -1.35}}, "mean_anion_shifts_from_fluorite_A": {"tetragonal_along_a": 0.379, "polar_along_c": 0.222, "antipolar_along_c": 0.274}, "mean_stress_in_the_plane_GPa": -10.7}, "gap_eV": {"r²SCAN+rVV10": 4.64, "HSE06": 5.78}}}, "changes": {"from": "Hf0.5Zr0.5O2, as a (101) film at 0% biaxial strain", "the barrier to uniform reversal by the tetragonal structure, in meV per formula unit": {"r²SCAN+rVV10": -15.8, "HSE06": -21.0, "methods_agree_on_the_sign": "yes among these, but there is no value in r²SCAN, PBEsol and LDA"}, "the barrier to uniform reversal with the layers changing roles, in meV per formula unit": {"HSE06": -33.8, "methods_agree_on_the_sign": "yes among these, but there is no value in LDA"}, "the barrier to uniform reversal across the cation planes, in meV per formula unit": {"r²SCAN+rVV10": -43.3, "r²SCAN": -42.2, "PBEsol": -41.9, "LDA": -48.0, "HSE06": -43.2, "methods_agree_on_the_sign": "yes"}, "the barrier on the lowest free path found, in meV per formula unit": {"r²SCAN+rVV10": -34.6, "PBEsol": -36.2, "LDA": -28.2, "methods_agree_on_the_sign": "yes", "note": "The two paths lead to different reversed states, by different routes, which the methods can rank differently. The two paths differ in kind, as only one has its rows in step at its top."}, "the polarisation that reverses by the tetragonal structure, in μC/cm²": {"r²SCAN+rVV10": 6.3, "r²SCAN": 6.0, "PBEsol": 6.1, "LDA": 6.3, "methods_agree_on_the_sign": "yes"}, "the polarisation that reverses across the cation planes, in μC/cm²": {"r²SCAN+rVV10": -2.4, "r²SCAN": -2.0, "PBEsol": -2.1, "LDA": -2.5, "methods_agree_on_the_sign": "yes"}}, "r²SCAN+rVV10_structure_at_the_top_with_the_layers_changing_roles": {"cell_A": [[10.727, 0.006, 0.448], [0.0, 9.777, 0.0], [0.541, 0.006, 10.27]], "fractional_positions": {"Hf": "0.0186 0.9975 0.0141; 0.0185 0.9969 0.5143; 0.9819 0.2349 0.7546; 0.0187 0.4965 0.5155; 0.9812 0.7359 0.2560; 0.2704 0.2533 0.5140; 0.2700 0.7537 0.5148; 0.4816 0.2364 0.2547; 0.4830 0.2365 0.7564; 0.5186 0.4975 0.0139; 0.5188 0.4961 0.5146; 0.4812 0.7349 0.2545; 0.7321 0.0144 0.7555; 0.7686 0.2516 0.0130; 0.7678 0.2531 0.5148; 0.7691 0.7533 0.0143", "Zr": "0.9819 0.2360 0.2558; 0.0152 0.4976 0.0125; 0.9828 0.7367 0.7550; 0.2324 0.0128 0.2556; 0.2327 0.0161 0.7549; 0.2659 0.2538 0.0144; 0.2316 0.5138 0.2561; 0.2329 0.5145 0.7546; 0.2649 0.7515 0.0135; 0.5168 0.9970 0.0139; 0.5165 0.9979 0.5133; 0.4836 0.7358 0.7557; 0.7316 0.0148 0.2549; 0.7313 0.5144 0.2551; 0.7334 0.5134 0.7559; 0.7667 0.7544 0.5147", "O": "0.1379 0.1366 0.1277; 0.0945 0.1308 0.3771; 0.1383 0.1416 0.6269; 0.0954 0.1337 0.8772; 0.0830 0.3953 0.1718; 0.1819 0.3987 0.4256; 0.0809 0.3988 0.6772; 0.1824 0.4008 0.9224; 0.1368 0.6382 0.1294; 0.0921 0.6301 0.3765; 0.1393 0.6399 0.6260; 0.0980 0.6352 0.8780; 0.0826 0.8951 0.1723; 0.1824 0.8986 0.4246; 0.0829 0.8990 0.6744; 0.1829 0.9016 0.9227; 0.3884 0.1109 0.1287; 0.3459 0.1180 0.3775; 0.3892 0.1138 0.6280; 0.3469 0.1187 0.8768; 0.3314 0.3506 0.1762; 0.4324 0.3519 0.4220; 0.3340 0.3532 0.6736; 0.4331 0.3516 0.9228; 0.3886 0.6091 0.1281; 0.3436 0.6195 0.3770; 0.3895 0.6119 0.6268; 0.3469 0.6170 0.8774; 0.3323 0.8505 0.1753; 0.4331 0.8499 0.4222; 0.3343 0.8546 0.6732; 0.4321 0.8500 0.9235; 0.6380 0.1414 0.1277; 0.5943 0.1339 0.3769; 0.6391 0.1398 0.6286; 0.5966 0.1326 0.8764; 0.5804 0.3984 0.1743; 0.6823 0.3993 0.4234; 0.5830 0.3965 0.6737; 0.6825 0.3987 0.9240; 0.6378 0.6409 0.1274; 0.5929 0.6317 0.3772; 0.6387 0.6375 0.6280; 0.5970 0.6323 0.8778; 0.5810 0.8980 0.1761; 0.6823 0.9009 0.4232; 0.5848 0.8975 0.6744; 0.6836 0.8994 0.9232; 0.8886 0.1110 0.1272; 0.8438 0.1195 0.3778; 0.8886 0.1098 0.6279; 0.8461 0.1168 0.8765; 0.8324 0.3537 0.1714; 0.9316 0.3519 0.4241; 0.8328 0.3506 0.6753; 0.9324 0.3489 0.9215; 0.8881 0.6127 0.1283; 0.8435 0.6203 0.3763; 0.8891 0.6102 0.6277; 0.8476 0.6166 0.8788; 0.8321 0.8526 0.1742; 0.9330 0.8525 0.4219; 0.8332 0.8530 0.6755; 0.9330 0.8507 0.9243"}}, "notes_on_the_results": {"doubts": ["In r²SCAN the band by the tetragonal structure falls into another phase, and has its top between two forms of that, so its top (48.0 meV per formula unit) isn't counted as this route's barrier.", "In PBEsol the band by the tetragonal structure falls into another phase, and has its top between two forms of that, so its top (43.3 meV per formula unit) isn't counted as this route's barrier.", "In LDA the band by the tetragonal structure settled on another way than in r²SCAN+rVV10, so its top (40.4 meV per formula unit) isn't counted as this route's barrier.", "The free path reaches the same state as the route with the layers changing roles over a lower top whose rows are also in step, so that band's barrier may be only an upper bound. The rest of the free path needn't be uniform, though.", "In LDA the band with the layers changing roles settled on another way than in r²SCAN+rVV10, so its top (30.8 meV per formula unit) isn't counted as this route's barrier.", "In PET-MAD the free path passes through a structure 32 meV per formula unit below both polar states. The barrier that is given counts from the start, and the climb out of that structure is larger.", "On the free path HSE06 has only a point at the r²SCAN+rVV10 top, and is much lower there. Its own top may lie elsewhere on that path and be higher."]}, "run_times": ["tighter r²SCAN+rVV10 relaxations of the phases in our DFT code, 6 runs (96 atoms): 53 to 124 s each on 8 vCPUs (AMD EPYC 9755, Intel Xeon).", "one route's r²SCAN+rVV10 relaxations and elastic bands in our DFT code, with starts and steps from PET-MAD, 4 runs (96 atoms): 576 to 2,021 s each on 8 vCPUs (AMD EPYC 9755).", "a search for paths with PET-MAD, and its r²SCAN+rVV10 saddles in our DFT code, 2 runs (96 atoms): 1,137 to 2,457 s each on 16 vCPUs (Intel Xeon 6975P-C, Intel Xeon Platinum 8259CL).", "r²SCAN+rVV10 single points in our DFT code, with a search for lower electronic states and Bader charges (96 atoms): 2,147 s on 8 vCPUs (Intel Xeon 6975P-C).", "the phases, bands and saddle relaxed again in r²SCAN, in our DFT code, with steps from PET-MAD (96 atoms): 2,556 s on 8 vCPUs (AMD EPYC 9755).", "tighter r²SCAN relaxations of the phases in our DFT code (96 atoms): 401 s on 8 vCPUs (AMD EPYC 9755).", "r²SCAN single points in our DFT code, with a search for lower electronic states (96 atoms): 928 s on 8 vCPUs (AMD EPYC 9755).", "the phases, bands and saddle relaxed again in PBEsol, in our DFT code, with steps from PET-MAD (96 atoms): 2,118 s on 8 vCPUs (AMD EPYC 9755).", "tighter PBEsol relaxations of the phases in our DFT code (96 atoms): 174 s on 8 vCPUs (AMD EPYC 9755).", "PBEsol single points in our DFT code, with a search for lower electronic states (96 atoms): 200 s on 8 vCPUs (AMD EPYC 9755).", "the phases, bands and saddle relaxed again in LDA, in our DFT code, with steps from PET-MAD (96 atoms): 4,159 s on 8 vCPUs (AMD EPYC 9755).", "tighter LDA relaxations of the phases in our DFT code (96 atoms): 477 s on 8 vCPUs (Intel Xeon Platinum 8488C).", "LDA single points in our DFT code, with a search for lower electronic states (96 atoms): 161 s on 8 vCPUs (AMD EPYC 9755).", "HSE06 single points in our DFT code, with a search for lower electronic states, 2 runs (96 atoms): 61 to 71 s each on one H100.", "r²SCAN+rVV10 single points in our DFT code, with a search for lower electronic states and Berry phases (96 atoms): 2,838 s on 8 vCPUs (AMD EPYC 9755).", "r²SCAN single points in our DFT code, with a search for lower electronic states and Berry phases (96 atoms): 2,609 s on 8 vCPUs (AMD EPYC 9755).", "PBEsol single points in our DFT code, with a search for lower electronic states and Berry phases (96 atoms): 714 s on 8 vCPUs (AMD EPYC 9755).", "LDA single points in our DFT code, with a search for lower electronic states and Berry phases (96 atoms): 886 s on 8 vCPUs (AMD EPYC 9755)."]}